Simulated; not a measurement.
{"formula": "C6H6CdN10O2S", "space_group": "P-1", "property": "band gap", "method": {"name": "HSE06, without phonons or spin–orbit coupling, but for the values that name the coupling", "program": "dft", "known_error": "In our tests on crystals other than halides to which it gave 4 to 6 eV, HSE06 missed 14 measured band gaps by 0.4 eV on average, nearly always too narrow, and 28 edges of absorption by as much, either way."}, "notes": ["Coordinates of k are in the reciprocal axes of the conventional cell.", "The remaining notes are on the crystal's structure and ground state.", "r²SCAN makes azides too stable beside N₂. So an azide can seem stable though the real one would release energy by giving off N₂."], "values": {"band_gap_eV": 4.22, "gap_type": "direct", "valence_top_at": "zone-boundary point k = (0, 0.5, 0.5)", "conduction_bottom_at": "zone-boundary point k = (0, 0.5, 0.5)", "least_direct_gap_eV": 4.22, "band_gap_with_spin_orbit_eV": 4.21}, "structure": {"cell": {"a": 6.535, "b": 9.841, "c": 10.751, "alpha": 64.88, "beta": 81.98, "gamma": 89.3}, "sites": [["Cd", "2i", 0.2335, 0.0103, 0.072], ["C", "2i", 0.0056, 0.3831, 0.183], ["C", "2i", 0.0976, 0.8569, 0.7485], ["C", "2i", 0.1493, 0.3125, 0.1312], ["C", "2i", 0.2521, 0.6728, 0.3368], ["C", "2i", 0.2792, 0.602, 0.4721], ["C", "2i", 0.3145, 0.8514, 0.3954], ["O", "2i", 0.4197, 0.5442, 0.7347], ["O", "2i", 0.4885, 0.1783, 0.364], ["N", "2i", 0.0834, 0.1642, 0.1745], ["N", "2i", 0.0784, 0.1486, 0.8793], ["N", "2i", 0.1518, 0.7256, 0.7401], ["N", "2i", 0.1659, 0.1895, 0.7628], ["N", "2i", 0.2438, 0.2298, 0.6489], ["N", "2i", 0.2734, 0.8266, 0.2913], ["N", "2i", 0.3192, 0.7174, 0.5091], ["N", "2i", 0.324, 0.6388, 0.0059], ["N", "2i", 0.3795, 0.758, 0.9858], ["N", "2i", 0.4354, 0.8829, 0.9632], ["H", "2i", -0.0053, 0.4979, 0.1684], ["H", "2i", 0.1954, 0.959, 0.6989], ["H", "2i", 0.222, 0.6238, 0.2681], ["H", "2i", 0.2935, 0.3605, 0.0646], ["H", "2i", 0.2774, 0.4849, 0.5439], ["H", "2i", 0.3449, 0.959, 0.3952], ["S", "2i", 0.3772, 0.6971, 0.6623]], "relaxed_in": "r²SCAN+rVV10", "starting_structure": "a measured one from the Crystallography Open Database"}, "ground_state": {"method": "r²SCAN+rVV10", "program": "dft", "energy_above_hull_meV_per_atom": 405, "band_gap_eV": 3.29, "magnetic_order": "none"}, "notes_on_the_results": {"notes": ["The conduction bands are as low at a point near k = (0.11, 0.32, 0.49), to within 0.01 eV.", "The gap with spin–orbit coupling is HSE06's, less the 0.01 eV that the coupling takes from the gap in r²SCAN on this structure."]}, "run_times": {"this_property": ["HSE06 single point with band energies (52 atoms, 12 k-points, bands at 7 k-points): 52 s on 32 vCPUs (Intel Xeon).", "r²SCAN single point, 2 runs (52 atoms): 10 s (16 k-points) and 21 s (72 k-points) on 16 vCPUs (AMD EPYC).", "r²SCAN single point with band energies, 3 runs (52 atoms, 16 k-points): from 13 s (bands at 15 k-points) to 28 s (bands at 53 k-points) on 16 vCPUs (AMD EPYC), summing to 59 s.", "r²SCAN+SOC single point with band energies (52 atoms, 16 k-points, with a search for the band edges over many further k-points): 41 s on 16 vCPUs (AMD EPYC).", "Together these used 63 vCPU-minutes.", "Of these, the runs added for a study of the band edges with spin–orbit coupling (methods run: r²SCAN, r²SCAN+SOC) used 35 vCPU-minutes.", "A calculation may also rest on runs that weren't added for it."]}}